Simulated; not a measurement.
{"formula": "LiRh2Zn3", "space_group": "Cmmm", "property": "orbital make-up of the electronic states", "method": {"name": "r²SCAN, with Löwdin's projections of the states", "program": "our DFT code", "known_error": "In our tests on 61 crystals, our DFT code and VASP agreed within 0.05 eV on a centre and 1 point on a share nine times in ten, but another choice of orbitals often changes a share by 10 to 60% of itself, and typically moves a centre by 0.1 eV, or by 0.3 for an early metal's d and 0.7 for a metal's p."}, "notes": ["Our DFT code projects the states on free atoms' orbitals, made orthogonal by Löwdin's method, and our own script averages over energy, so counts and shares are approximate.", "A shell's centre is the mean energy of the middle 80% of its filled states, over all its element's atoms, and its marks are the means around their 10% and 90% points. Its count includes its share of the bonds, so a formally empty shell has one too.", "In our tests against measurement (in arXiv:1505.05245 and arXiv:2007.11150), r²SCAN put the d states of Zn and Cd 1.6 to 3.2 eV too high.", "Energies are from the Fermi level, and states are counted down to −12 eV, or −17 for Zn 3d. A shell may have gaps between its marks, so its centre is a mean and needn't be a level. Weight in a distant band can pull a mark far out, and the centre too.", "Densities of states are of both spins, and are converged to about 5%, except beside narrow peaks and in dips. Those at the Fermi level are averaged over about 0.1 eV, so beside a steep edge they take in its tail."], "caution": "Some of these results are doubtful; see the notes after them.", "values": {"filled_shells": {"Rh 4d": {"electrons_per_atom": 8.8, "centre_eV": -2.21, "lower_mark_eV": -4.8, "upper_mark_eV": -0.9}, "Zn 3d": {"electrons_per_atom": 10.0, "centre_eV": -7.14, "lower_mark_eV": -7.5, "upper_mark_eV": -6.5}}, "states_at_the_fermi_level_per_eV_per_atom": 0.25, "mean_states_per_eV_per_atom_in_ranges_from_the_fermi_level": {"−1.5 to 0 eV": 0.74, "−0.3 to 0 eV": 0.25, "0 to 0.3 eV": 0.25, "0 to 1.5 eV": 0.3}, "shares_at_the_fermi_level_percent": {"Rh 4d": 44, "Zn 3d": 2, "the rest": 53}, "states_at_the_fermi_level_per_eV_per_atom_of_its_element": {"Rh 4d": 0.33, "Zn 3d": 0.011}}, "structure": {"cell": {"a": 4.172, "b": 12.722, "c": 3.027}, "sites": [["Li", "2a", 0, 0, 0], ["Rh", "4i", 0, 0.3425, 0], ["Zn", "2c", 0.5, 0, 0.5], ["Zn", "4j", 0, 0.1751, 0.5]], "relaxed_in": "r²SCAN", "starting_structure": "a calculated one from the Alexandria database"}, "ground_state": {"method": "r²SCAN", "program": "our DFT code", "energy_above_hull_meV_per_atom": 13, "magnetic_order": "none"}, "notes_on_the_results": {"notes": ["Within 1.5 eV of the Fermi level the density of states, per eV and atom and averaged over about 0.1 eV, is highest (1.26) at −1.45 eV. Within 1.5 eV of the Fermi level it is lowest (0.24) at +0.55 eV.", "The rest of the states lies in shells that aren't named, such as most elements' outer s, or in no orbital, as between the atoms. At the Fermi level it is so large that the named shells are a poor description. Most metals' empty p shells aren't projected on, so their neighbours' counts and shares take in part of that weight."]}, "run_times": {"this_property": ["Our DFT code, r²SCAN single point with density of states (6 atoms, 972 k-points, 6,358-point k-mesh for the density of states): 44 s on 16 vCPUs (Intel Xeon)."]}}